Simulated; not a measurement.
{"formula": "LaBiCu2O2Se2", "space_group": "P4mm", "property": "point defect", "of": {"defect": "O vacancy"}, "method": {"name": "DD-RSH-CAM supercell at one k-point, with the atoms held where r²SCAN left them after a search in PBEsol, and corrected for its size", "program": "VASP 6.6.1, with our DFT code for the band gap and the permittivities, and pydefect 0.10.1 for the correction", "known_error": "Seven anion vacancies' levels were 0.2 eV from measured ones on average."}, "notes": ["The remaining notes are on the crystal's structure and ground state.", "r²SCAN binds monovalent Cu in oxides too weakly against divalent Cu and the metal, by about 0.1 eV for each Cu atom in our test against measurement. So it makes Cu₂O unstable against CuO and Cu, though the real one is stable.", "The ground state's two gaps alone don't show whether spin–orbit coupling has inverted the bands.", "r²SCAN puts Cu's and Ag's filled d levels too high, so such a compound's gap is typically 0.6 to 1.1 eV too narrow, and can close.", "With spin–orbit coupling a gap in r²SCAN is usually too narrow, unless the bands are inverted, so it needn't be nearer the real one than the gap without."], "caution": "Some of these results are doubtful; see the notes after them.", "structure": {"cell": {"a": 3.994, "c": 8.902}, "sites": [["La", "1a", 0, 0, 0], ["Bi", "1b", 0.5, 0.5, 0.2795], ["Cu", "2c", 0.5, 0, 0.6483], ["O", "2c", 0.5, 0, 0.1498], ["Se", "1a", 0, 0, 0.4843], ["Se", "1b", 0.5, 0.5, 0.8223]], "relaxed_in": "r²SCAN", "starting_structure": "a calculated one from the Open Quantum Materials Database"}, "values": {"host_band_gap_eV": 1.3, "stable_charges": [2, 0], "further_charges_may_be_stable": true, "transition_levels": [{"charges": "+2/0", "above_valence_band_eV": 0.79, "below_conduction_band_eV": 0.52}]}, "ground_state": {"method": "r²SCAN", "program": "our DFT code", "energy_above_hull_meV_per_atom": 8, "magnetic_order": "none"}, "notes_on_the_results": {"notes": ["Those differ slightly, which adds to the error of any difference between the runs, and can by itself fail a check.", "Charges from +2 to 0 were calculated, in a supercell of 64 atoms whose images lie 11.3 Å apart. There, at one mean-value k-point, away from Γ, VASP relaxed six defect structures with PBEsol, and then, with r²SCAN, the best at each charge that the defect held. A relaxation stops, often at its first step in the second functional, once it is predicted to gain under 4 meV more in the first or 8 meV in the second, and that gain is counted. One that runs out of steps may have up to 50 meV left. The size correction (after Kumagai and Oba) uses a static permittivity of 23 to 63 by axis, from our DFT code's perturbation theory with r²SCAN. That functional gives this crystal a direct gap of only 0.48 eV, so the permittivity is a rough one, from a coarse k-mesh that avoids the points of high symmetry.", "VASP then ran DD-RSH-CAM on three of the defect's structures and on the perfect cell, with the atoms held. Those are the states that were stable in r²SCAN or might become so, and the hybrid hasn't tested any other charge. The valence-band top is the perfect cell's highest level, moved by r²SCAN's step from its k-point to the true top, and the gap of 1.3 eV is DD-RSH-CAM's by our DFT code. These values leave out spin–orbit coupling, which narrows the ground state's gap by 0.22 eV. DD-RSH-CAM's share of exact exchange falls from 100% at short range to 10% at long range, which is the inverse of the crystal's electronic permittivity, and is half way between at 0.4 Å. In our tests DD-RSH-CAM gives Cu₂O its measured gap, but makes those of CuCl, CuBr and CuI 0.5 to 0.8 eV too wide.", "As the Fermi level rises through the gap, the defect's charge goes from +2 to 0. (+2/0) lies 0.79 eV above the valence-band top and 0.52 eV below the conduction-band bottom. It takes more than one electron at once (negative U), and there the charge +1 lies 0.16 eV higher. No negative state was found to be stable in the gap.", "Counting from the valence-band top, the study from r²SCAN's energies, in HSE06's gap of 1.0 eV, has (+2/0) unsettled at 0.63 eV.", "At a charge of +2, its 2 nearest Bi (at first 2.31 Å away) move about 0.4 Å outwards, and its 2 nearest La (at first 2.40 Å away) move about 0.1 Å outwards. At a charge of 0, its 2 nearest Bi (at first 2.31 Å away) move about 0.25 Å inwards, and its 2 nearest La (at first 2.40 Å away) move about 0.1 Å outwards.", "No run was made at a negative charge, since the search stops where PBEsol shows no level of the defect's own for more electrons, so such a state isn't ruled out. Not every starting structure settled in the search for a distortion that traps an electron at a charge of +2, so a lower state at a charge of +1 may have been missed."]}, "run_times": {"this_property": ["Our DFT code, r²SCAN DFPT permittivity and Born charges with their ground state (8 atoms, 294 k-points, further k-points of its own for the field's response): 29 s on 16 vCPUs (AMD EPYC).", "Our DFT code, RPA@r²SCAN dielectric matrix at one q-point with its ground state (8 atoms, 4 k-points, 1,275 empty bands, 150 eV screening cutoff): 16 s on 16 vCPUs (AMD EPYC).", "Our DFT code, DD-RSH-CAM single point (8 atoms, 147 k-points): 2.1 min on 16 vCPUs (Intel Xeon).", "Our DFT code, DD-RSH-CAM's screened stand-in single point with band energies (8 atoms, 147 k-points, bands at 1 k-point): 59 s on 16 vCPUs (AMD EPYC).", "Our DFT code, r²SCAN single point, 2 runs (8 atoms): 7 s (64 k-points) and 7 s (294 k-points) on 4 vCPUs (AMD EPYC).", "Our DFT code, HSE06 single point with band energies (8 atoms, 147 k-points, bands at 1 k-point): 56 s on 16 vCPUs (AMD EPYC).", "Our DFT code, r²SCAN single point with band energies (8 atoms, 128 k-points, bands at 4 k-points): 9 s on 4 vCPUs (AMD EPYC).", "Our DFT code, r²SCAN DFPT permittivity and Born charges with their ground state (8 atoms, 64 k-points): 4.7 min on 4 vCPUs (AMD EPYC).", "Our DFT code, r²SCAN DFPT Γ-point phonons with their ground state (8 atoms, 64 k-points): 21 min on 4 vCPUs (AMD EPYC).", "pydefect, finite-size charge corrections, 8 runs: 2 to 3 s each on 4 vCPUs (AMD EPYC), summing to 22 s.", "Its runs, timed or not, include those on the perfect crystal, and the semilocal search for the defect's structures."]}}